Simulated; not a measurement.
{"formula": "La2Mg4IrPd", "space_group": "Amm2", "property": "surface energy and work function", "of": {"face": "(0 1 0)", "termination": "La2Mg4IrPd, with La2Mg4IrPd at 2.12 Å beneath it as cut"}, "method": {"name": "r²SCAN on a slab", "program": "dft", "known_error": "In our r²SCAN tests, work functions were 0.2 eV too low on average and up to 0.7 (37 faces of 16 crystals), and five elements' mean surface energies within 21% of measurement; compounds' are untested."}, "notes": ["The surface stress is rough: in our test on one face of a metal, it went from 0.8 to 1.9 N/m with the mesh and the thickness.", "The cut breaks 18.2 La–Mg (3.44 to 3.52 Å), 4.6 Mg–Ir (2.76 Å), 4.6 Mg–Mg (3.03 Å), 4.6 Mg–Pd (2.79 Å), 2.3 La–Ir (3.05 Å) and 2.3 La–Pd (3.10 Å) bonds per nm², for the two new faces together.", "The slab is bare and stoichiometric. A learned potential (PET-OMat) chose its cut and starting positions, from which r²SCAN relaxed it. A reconstruction may have been missed, and no other thickness was tried.", "The values leave out spin–orbit coupling."], "structure": {"cell": {"a": 8.404, "b": 4.247, "c": 10.45}, "sites": [["La", "2a", 0, 0, 0], ["La", "2b", 0.5, 0, 0.1242], ["Mg", "4c", 0.1908, 0, 0.7204], ["Mg", "4c", 0.3012, 0, 0.4076], ["Ir", "2a", 0, 0, 0.2901], ["Pd", "2b", 0.5, 0, 0.8401]], "relaxed_in": "r²SCAN", "starting_structure": "a calculated one from the Open Quantum Materials Database", "slab": {"atoms": 40, "thickness_A": 10.6, "surface_cell": {"a": 8.4, "b": 10.45, "gamma": 90.0}}}, "values": {"surface_energy_J_per_m2": 1.0, "work_function_eV": 3.2, "tensile_surface_stress_averaged_over_directions_N_per_m": 0.7, "outer_atoms_move_out_from_slab_middle_A": {"Mg": {"least": -0.04, "greatest": 0.08}, "La": -0.1, "Pd": -0.2, "Ir": -0.33}}, "ground_state": {"method": "r²SCAN", "program": "dft", "energy_above_hull_meV_per_atom": 1, "magnetic_order": "none"}, "run_times": {"this_property": ["The learned potential PET-OMat, first guess at the structure, which DFT may not use (8 atoms): 8 s on 4 vCPUs (Intel Xeon).", "The learned potential PET-OMat, screening and relaxations of candidate slabs, 3 runs (at most 112 atoms): from 33 s (1 face) to 3.1 min (13 faces) on 16 vCPUs (AMD EPYC), summing to 4.4 min.", "r²SCAN relaxation in a fixed cell, 5 runs (cell with vacuum): from 37 s (16 atoms, 81 k-points, 4 steps) to 2.9 min (48 atoms, 27 k-points, 6 steps) on 16 vCPUs, summing to 7.7 min.", "r²SCAN single point, 10 runs: from 25 s (8 atoms, 1,183 k-points) to 3.0 min (32 atoms, 78 k-points, cell with vacuum) on 16 vCPUs (Intel Xeon), summing to 14 min.", "Together these used 7.1 vCPU-hours.", "These runs were for 5 cuts of its faces together."]}}